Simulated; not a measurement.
{"case": "B in place of Si at the interface of ZrSi(001) on Si(111)", "method": "The results below are calculated by density functional theory, and not measured. Each follows the name of its functional. The learned potential PET-MAD relaxed 238 starting structures. From its lowest and displacements of the best, r²SCAN in our DFT code (PAW, 500 eV, Gaussian smearing of 0.1 eV) relaxed 25 to 0.02 eV/Å on a shifted 3×3 k-mesh, and gave the listed sites' values on 6×6. The slab has a dipole correction. Its two ends are held, at the distance that PET-MAD's relaxation or else the clean cell gave, unless r²SCAN's stress across it was over 0.3 GPa and so reset that. HSE06, also in our DFT code, ran on the whole cell at r²SCAN's structures. Its value is its difference from r²SCAN on 4×4, added to r²SCAN's. Taking that on 3×3 instead moves the energies and shifts that are given by up to 0.01 eV. Band edges are the bulk crystal's in the same functional, placed in the cell by the potential at its atoms. For the lower density, only each region's lowest site, and any undistorted rival of a distorted one, were relaxed again by r²SCAN in a wider cell, with spin where they had it and values on 3×3. The meshes leave a change of under about 0.03 eV between the densities unresolved. A site has spin only where a moment is given. Nothing has spin–orbit coupling.", "check_against_measurements": "This method failed its check against measurements: r²SCAN missed 14 segregation and partition energies at silicides and germanides by 0.46 eV (root mean square), against 0.28 eV for guessing zero, though nearly all of those rest on one study each and about half weren't at equilibrium. Its shifts at the lowest site missed 22 measured changes in the effective barrier, mostly at unknown densities of dopant, by 0.26 eV, against 0.29 eV for guessing no change, and had the right sign for only 11 of the 15 that were 0.1 eV or more. No measurement tested the segregation energy from the semiconductor's interior, which site is lowest, the barriers themselves, or any value in HSE06 or at the lower density.", "numerical_checks": "In 24 cases at contacts, r²SCAN single points in VASP came within 0.08 eV of our DFT code's for one segregation energy each and any shift, and a finer k-mesh moved those by up to 0.04 eV. A longer search found no lower site for that energy but for a form of Se in Si that only a dense sheet can take. A slab thinner by a fifth moved four dopants' energies at one contact by up to 0.07 eV from the semiconductor's interior and 0.13 eV from the metal's.", "limits": "This is one ordered interface at 0 K, with one dopant atom in each cell. It has no steps, dislocations, vacancies, clusters or second phases, which can dominate a real sample, and nothing tests whether so much of the dopant would dissolve.", "interface": "Calculated figures here are r²SCAN's, unless another method is named. ZrSi (FeB type, space group Pnma, with a = 7.01, b = 3.79 and c = 5.32 Å before straining) is laid with its (001) face on Si(111), and its [0 1 0] direction along the semiconductor's [1 0 −1]. The semiconductor has r²SCAN's own lattice, and the contact is strained to fit it, by +1.5% along that direction and −4.8% across it. That leaves it under a mean compression of 3.9 GPa, which a relaxed film lacks. That stress raises a dopant's energy inside the contact by about 0.12 eV for each 5 Å³ that it adds, and does the opposite for one that shrinks the crystal. This orientation was picked because it fits a small cell, and needn't be the one in which a real film grows. The Si ends in a plane of 4 Si. The next plane has 2 Zr and 2 Si, and the one over it 2 Zr and 2 Si. The bonds from the semiconductor to the contact, up to 1.2 times the sum of the covalent radii, are 10 Si–Zr of 2.77 to 2.98 Å and 2 Si–Si of 2.37 Å. The slab has 29 Å of the semiconductor under 15 Å of the contact. The contact's far face is held on the strained crystal's sites, and is bare. Hydrogen closes every bond of the semiconductor's far face. The learned potential PET-MAD searched over where each crystal ends and how the two lie, with single atoms of Zr and Si added or removed, and r²SCAN relaxed 3 of its lowest structures. The lowest of those was taken. Short anneals with that potential then found no lower arrangement of the same atoms. The search may have missed a lower structure, and kept only abrupt ones, so any mixing or further reaction of the two crystals is left out. The structure wasn't compared with a measured one.", "definitions": "The segregation energy is that of the cell with B on the lowest site found at the interface, less that with it on the lowest found in one side's interior, both in place of Si. It is negative where the dopant prefers the interface, which reaches from about 4.4 Å under the boundary to 4.2 Å over it. The boundary is the height at which Si, below, meets ZrSi. The energies in sites count from that lowest site at the interface. Every cell is neutral and has one dopant, so in an interior too the dopants form a sheet. Its carriers can pass to the other side, 1 to 2 nm away, so that reference isn't a bulk crystal's at a set Fermi level. The shift is the doped cell's barrier for electrons less the clean cell's, from the electrostatic potential at the deep atoms of each side, so that it includes any band bending in the first 1 to 2 nm. The barrier for holes changes by as much the other way. A barrier lies between the Fermi level and a band edge of bulk Si, and is negative where the Fermi level is in that band. B was also tried in place of Zr or as an interstitial, with DFT only where the potential put that near the lowest. Sites that replace different atoms are compared at the chemical potentials that the crystals Si and ZrSi set.", "warnings": ["Some of these results are doubtful; see the notes after them."], "dopant_density_in_1e14_per_cm2": 1.95, "segregation_energy_eV": {"from the interior of Si": {"r2SCAN": -0.69, "HSE06": -0.86}, "from the interior of ZrSi": {"r2SCAN": -0.53, "HSE06": -0.58}}, "electron_barrier_shift_eV": {"r2SCAN": 0.5, "HSE06": 0.58}, "lowest_site_at_the_interface": {"relaxed_in": "r2SCAN", "place": "the second atomic layer of Si", "sort": "in place of Si", "height_over_the_boundary_A": -1.7, "neighbours": "4 Si at 2.09 to 2.25 Å and 1 Zr at 2.51 Å", "replaces_atom": 71}, "partition_energy_eV": {"inside ZrSi less inside Si": {"r2SCAN": -0.16, "HSE06": -0.28}}, "barriers_eV": {"r2SCAN": {"clean": {"for electrons": 0.17, "for holes": 0.61}, "doped": {"for electrons": 0.67, "for holes": 0.11}}, "HSE06": {"clean": {"for electrons": 0.29, "for holes": 0.86}, "doped": {"for electrons": 0.87, "for holes": 0.28}}}, "at_a_lower_density_in_r2SCAN": {"dopant_density_in_1e14_per_cm2": 0.49, "segregation_energy_eV": {"from the interior of Si": -0.41, "from the interior of ZrSi": -0.63}, "electron_barrier_shift_eV": 0.12, "neighbours_at_the_interface": "4 Si at 2.10 to 2.22 Å and 1 Zr at 2.56 Å"}, "sites": [{"relaxed_in": "r2SCAN", "place": "the interior of Si", "sort": "in place of Si", "height_over_the_boundary_A": -14.4, "neighbours": "4 Si at 2.07 to 2.13 Å", "replaces_atom": 36, "counts_as_the_interface": false, "energy_eV": {"r2SCAN": 0.69, "HSE06": 0.86}, "raises_the_upper_ends_levels_against_the_lowers_by_eV": {"r2SCAN": -0.67}}, {"relaxed_in": "r2SCAN", "place": "the sixth atomic layer of Si", "sort": "in place of Si", "height_over_the_boundary_A": -8.1, "neighbours": "4 Si at 2.07 to 2.12 Å", "replaces_atom": 49, "counts_as_the_interface": false, "energy_eV": {"r2SCAN": 0.54}, "raises_the_upper_ends_levels_against_the_lowers_by_eV": {"r2SCAN": -0.63}}, {"relaxed_in": "r2SCAN", "place": "the third atomic layer of Si", "sort": "in place of Si", "height_over_the_boundary_A": -4.1, "neighbours": "4 Si at 2.09 to 2.14 Å", "replaces_atom": 70, "counts_as_the_interface": true, "energy_eV": {"r2SCAN": 0.32, "HSE06": 0.36}, "electron_barrier_shift_eV": {"r2SCAN": 0.61, "HSE06": 0.85}}, {"relaxed_in": "r2SCAN", "place": "the second atomic layer of Si", "sort": "in place of Si", "height_over_the_boundary_A": -1.7, "neighbours": "4 Si at 2.09 to 2.25 Å and 1 Zr at 2.51 Å", "replaces_atom": 71, "counts_as_the_interface": true, "energy_eV": {"r2SCAN": 0.0, "HSE06": 0.0}, "electron_barrier_shift_eV": {"r2SCAN": 0.5, "HSE06": 0.58}}, {"relaxed_in": "r2SCAN", "place": "the first atomic layer of Si", "sort": "in place of Si", "height_over_the_boundary_A": -1.0, "neighbours": "4 Si at 2.09 to 2.18 Å and 2 Zr at 2.86 Å", "replaces_atom": 72, "counts_as_the_interface": true, "energy_eV": {"r2SCAN": 0.14}, "electron_barrier_shift_eV": {"r2SCAN": 0.35}}, {"relaxed_in": "r2SCAN", "place": "the first atomic layer of ZrSi", "sort": "in place of Si", "height_over_the_boundary_A": 1.2, "neighbours": "1 Si at 2.06 Å and 5 Zr at 2.44 to 2.57 Å", "replaces_atom": 90, "counts_as_the_interface": true, "energy_eV": {"r2SCAN": 0.03, "HSE06": 0.08}, "electron_barrier_shift_eV": {"r2SCAN": 0.14, "HSE06": 0.17}}, {"relaxed_in": "r2SCAN", "place": "the interior of ZrSi", "sort": "in place of Si", "height_over_the_boundary_A": 7.6, "neighbours": "2 Si at 2.29 to 2.30 Å and 7 Zr at 2.64 to 2.81 Å", "replaces_atom": 109, "counts_as_the_interface": false, "energy_eV": {"r2SCAN": 0.53, "HSE06": 0.58}}], "change_in_an_electrons_potential_energy": {"about": "In r²SCAN, with the dopant on that lowest site: the median over the other atoms in slices of 4 Å, against the deep atoms of Si.", "height_over_the_boundary_A": [-30, -27, -23, -18, -14, -10, -5, -1, 2, 6, 10, 14], "eV": [0.0, 0.0, 0.0, 0.0, 0.0, 0.02, 0.02, -0.18, -0.42, -0.47, -0.5, -0.5]}, "structures": {"about": "Cartesian positions in Å, both relaxed in r²SCAN. The doped one has the lowest site at the interface, and began from PET-MAD's relaxed structure. Atoms count from 1.", "cell": [[7.6993, 0.0, 0.0], [-3.8496, 6.6678, 0.0], [0.0, 0.0, 60.1854]], "boundary_z": 38.07, "held_atoms": [1, 2, 8, 9, 15, 16, 22, 23, 29, 30, 31, 32, 112, 113, 115, 118, 126, 127, 129, 132], "clean": ["Si -1.916 3.331 7.995", "Si 0.009 4.442 8.755", "Si 0.009 4.442 11.110", "Si 1.934 5.553 11.897", "Si 1.934 5.553 14.253", "Si -3.841 6.664 15.040", "Si -3.841 6.664 17.397", "Si -3.841 6.665 7.995", "Si 1.933 1.108 8.755", "Si 1.934 1.108 11.110", "Si 3.859 2.219 11.897", "Si 3.859 2.219 14.254", "Si -1.916 3.331 15.040", "Si -1.916 3.331 17.398", "Si 1.933 3.331 7.995", "Si 3.858 4.442 8.755", "Si 3.859 4.442 11.110", "Si -1.916 5.553 11.896", "Si -1.916 5.553 14.253", "Si 0.009 6.664 15.040", "Si 0.009 6.664 17.397", "Si 0.009 6.665 7.995", "Si 5.783 1.108 8.755", "Si 5.784 1.108 11.110", "Si 0.009 2.219 11.897", "Si 0.009 2.219 14.254", "Si 1.933 3.331 15.040", "Si 1.934 3.331 17.398", "H -1.916 3.331 6.500", "H -3.841 6.665 6.500", "H 1.933 3.331 6.500", "H 0.009 6.665 6.500", "Si 1.933 1.108 18.183", "Si 1.933 1.108 20.540", "Si 3.858 2.219 21.327", "Si 3.858 2.218 23.684", "Si -1.917 3.331 24.468", "Si -1.916 3.331 26.824", "Si 0.008 4.439 27.613", "Si 0.009 4.434 29.971", "Si 1.933 5.557 30.737", "Si 0.008 4.442 18.184", "Si 0.009 4.442 20.542", "Si 1.933 5.554 21.328", "Si 1.933 5.554 23.686", "Si -3.842 6.665 24.474", "Si -3.841 6.664 26.833", "Si 1.933 1.112 27.616", "Si 1.934 1.115 29.973", "Si 3.858 2.215 30.778", "Si 5.783 1.108 18.183", "Si 5.783 1.108 20.540", "Si 0.008 2.219 21.327", "Si 0.008 2.218 23.684", "Si 1.933 3.331 24.468", "Si 1.934 3.331 26.824", "Si 3.858 4.439 27.613", "Si 3.858 4.434 29.971", "Si -1.916 5.557 30.737", "Si 3.858 4.442 18.184", "Si 3.858 4.442 20.542", "Si -1.917 5.554 21.328", "Si -1.916 5.554 23.686", "Si 0.008 6.665 24.474", "Si 0.009 6.664 26.833", "Si 5.783 1.112 27.616", "Si 5.783 1.115 29.973", "Si 0.008 2.215 30.778", "Si 1.934 5.545 33.088", "Si -3.841 6.654 33.871", "Si 3.858 6.484 36.221", "Si 1.932 1.087 36.908", "Si 3.859 2.236 33.144", "Si -1.916 3.351 33.924", "Si -1.914 3.392 36.276", "Si 0.010 4.307 37.333", "Si -1.916 5.545 33.088", "Si 0.008 6.654 33.871", "Si 0.009 6.484 36.221", "Si 5.782 1.087 36.908", "Si 0.009 2.235 33.144", "Si 1.933 3.351 33.924", "Si 1.936 3.392 36.276", "Si 3.860 4.307 37.333", "Zr 3.857 0.123 38.974", "Zr 1.938 1.122 41.672", "Zr 1.938 4.484 42.959", "Zr 3.860 3.481 40.190", "Si 0.013 5.900 41.677", "Si 1.934 2.015 39.091", "Si 1.937 5.357 40.244", "Si 3.862 2.602 42.882", "Zr 3.863 0.120 44.320", "Si 1.939 2.023 44.358", "Zr 0.008 0.124 38.974", "Zr 5.788 1.122 41.672", "Zr -1.911 4.484 42.959", "Zr 0.011 3.480 40.190", "Si 3.863 5.900 41.677", "Si 5.784 2.015 39.091", "Si -1.913 5.357 40.244", "Si 0.012 2.602 42.882", "Zr 0.014 0.120 44.320", "Si 5.789 2.023 44.358", "Zr 1.936 1.159 47.001", "Zr 1.937 4.498 48.326", "Zr 3.864 3.459 45.633", "Si 0.011 5.931 47.038", "Si 1.940 5.353 45.606", "Si 3.861 2.598 48.275", "Zr 3.861 0.128 49.691", "Zr 1.938 1.181 52.355", "Zr 1.938 4.515 53.685", "Zr 3.864 3.480 50.981", "Si 0.013 5.950 52.400", "Si 1.939 2.020 49.721", "Si 1.937 5.366 50.977", "Si 3.863 2.616 53.641", "Zr 5.785 1.159 47.001", "Zr -1.913 4.498 48.326", "Zr 0.015 3.459 45.633", "Si 3.861 5.931 47.038", "Si -1.910 5.352 45.606", "Si 0.011 2.598 48.275", "Zr 0.012 0.128 49.691", "Zr 5.788 1.181 52.355", "Zr -1.912 4.515 53.685", "Zr 0.015 3.480 50.981", "Si 3.863 5.950 52.400", "Si 5.789 2.020 49.721", "Si -1.913 5.366 50.977", "Si 0.013 2.616 53.641"], "doped": ["Si -1.916 3.331 8.174", "Si 0.009 4.442 8.933", "Si 0.009 4.440 11.289", "Si 1.934 5.551 12.076", "Si 1.934 5.549 14.434", "Si -3.841 6.660 15.222", "Si -3.840 6.659 17.580", "Si -3.841 6.665 8.174", "Si 1.933 1.108 8.934", "Si 1.934 1.106 11.289", "Si 3.858 2.217 12.076", "Si 3.859 2.215 14.433", "Si -1.916 3.327 15.220", "Si -1.916 3.325 17.577", "Si 1.933 3.331 8.174", "Si 3.858 4.442 8.933", "Si 3.859 4.440 11.288", "Si -1.916 5.551 12.076", "Si -1.916 5.549 14.434", "Si 0.009 6.661 15.219", "Si 0.009 6.659 17.577", "Si 0.009 6.665 8.174", "Si 5.783 1.108 8.934", "Si 5.784 1.106 11.289", "Si 0.009 2.217 12.077", "Si 0.009 2.215 14.434", "Si 1.934 3.327 15.220", "Si 1.934 3.325 17.578", "H -1.916 3.331 6.679", "H -3.841 6.665 6.679", "H 1.933 3.331 6.679", "H 0.009 6.665 6.679", "Si 1.935 1.103 18.365", "Si 1.935 1.102 20.723", "Si 3.859 2.212 21.517", "Si 3.859 2.211 23.878", "Si -1.912 3.326 24.654", "Si -1.908 3.325 27.013", "Si 0.009 4.431 27.835", "Si 0.010 4.426 30.210", "Si 1.957 5.557 30.937", "Si 0.009 4.436 18.363", "Si 0.009 4.435 20.720", "Si 1.933 5.546 21.507", "Si 1.933 5.546 23.864", "Si -3.841 6.656 24.647", "Si -3.840 6.655 27.003", "Si 1.932 1.101 27.787", "Si 1.930 1.101 30.139", "Si 3.859 2.202 30.925", "Si 5.782 1.103 18.365", "Si 5.782 1.102 20.723", "Si 0.009 2.213 21.506", "Si 0.009 2.212 23.863", "Si 1.929 3.326 24.654", "Si 1.927 3.325 27.012", "Si 3.859 4.431 27.784", "Si 3.859 4.425 30.137", "Si -1.939 5.557 30.937", "Si 3.859 4.436 18.366", "Si 3.859 4.434 20.725", "Si -1.915 5.547 21.507", "Si -1.914 5.546 23.864", "Si 0.009 6.652 24.660", "Si 0.010 6.649 27.020", "Si 5.786 1.101 27.787", "Si 5.790 1.101 30.139", "Si 0.010 2.181 30.971", "Si 1.997 5.560 33.293", "Si -3.839 6.636 34.325", "B 3.858 6.605 36.414", "Si 1.809 1.025 36.878", "Si 3.860 2.225 33.283", "Si -1.899 3.338 34.029", "Si -1.925 3.386 36.364", "Si 0.007 4.311 37.383", "Si -1.976 5.560 33.293", "Si 0.010 6.625 33.953", "Si 0.007 6.507 36.281", "Si 5.904 1.024 36.878", "Si 0.011 2.153 33.337", "Si 1.921 3.339 34.029", "Si 1.941 3.387 36.365", "Si 3.858 4.509 37.239", "Zr 3.858 0.126 38.969", "Zr 1.928 1.126 41.669", "Zr 1.931 4.492 42.955", "Zr 3.857 3.471 40.182", "Si 0.007 5.902 41.664", "Si 1.931 2.017 39.049", "Si 1.932 5.353 40.227", "Si 3.856 2.608 42.863", "Zr 3.862 0.115 44.311", "Si 1.935 2.025 44.354", "Zr 0.008 0.112 38.915", "Zr 5.781 1.126 41.668", "Zr -1.920 4.493 42.956", "Zr 0.007 3.465 40.212", "Si 3.857 5.902 41.654", "Si 5.787 2.018 39.047", "Si -1.915 5.353 40.229", "Si 0.007 2.605 42.878", "Zr 0.013 0.115 44.313", "Si 5.783 2.025 44.353", "Zr 1.933 1.162 46.995", "Zr 1.934 4.499 48.322", "Zr 3.860 3.461 45.633", "Si 0.009 5.933 47.034", "Si 1.935 5.353 45.604", "Si 3.860 2.599 48.272", "Zr 3.861 0.128 49.691", "Zr 1.938 1.181 52.355", "Zr 1.938 4.515 53.685", "Zr 3.861 3.482 50.979", "Si 0.013 5.950 52.400", "Si 1.937 2.021 49.720", "Si 1.935 5.368 50.976", "Si 3.863 2.616 53.641", "Zr 5.783 1.162 46.995", "Zr -1.915 4.499 48.323", "Zr 0.011 3.459 45.636", "Si 3.858 5.933 47.034", "Si -1.914 5.353 45.605", "Si 0.010 2.598 48.273", "Zr 0.011 0.128 49.692", "Zr 5.788 1.181 52.355", "Zr -1.912 4.515 53.685", "Zr 0.011 3.482 50.979", "Si 3.863 5.950 52.400", "Si 5.787 2.021 49.720", "Si -1.914 5.368 50.976", "Si 0.013 2.616 53.641"]}, "notes_on_the_results": {"warnings": ["In r²SCAN a site in the first atomic layer of ZrSi is only 0.03 eV over the interface's lowest and gives a shift of +0.14 eV, so the shift hangs on which is taken.", "On some of the other sites r²SCAN's Fermi level reaches a band edge, which limits their shifts.", "In r²SCAN the fit leaves ZrSi under a mean pressure of 3.9 GPa, which can move a misfitting dopant's energy there by tenths of an eV from a relaxed film's.", "In r²SCAN a site about halfway to the interior of Si differs from the like site there by −0.15 eV, so that reference depends on its depth or its neighbours.", "In r²SCAN the segregation energy from Si changes by +0.28 eV at the lower density, so the main value isn't a lone dopant's."]}, "run_times": ["r²SCAN relaxation in our DFT code, 26 runs (132 to 133 atoms): 97 to 222 s each on 16 vCPUs (AMD EPYC).", "search of the dopant's sites with the learned potential PET-MAD (132 atoms): 418 s on 16 vCPUs (Intel Xeon).", "r²SCAN single point in our DFT code, 24 runs (2 to 132 atoms): 3 to 368 s each on 16 vCPUs (AMD EPYC, Intel Xeon).", "HSE06 single point in our DFT code, 12 runs (132 atoms): 162 to 331 s each on 32 vCPUs (AMD EPYC, Intel Xeon).", "r²SCAN relaxation in our DFT code, 4 runs (528 atoms): 549 to 790 s each on 60 vCPUs (Intel Xeon).", "r²SCAN single point in our DFT code, 4 runs (528 atoms): 423 to 901 s each on 60 vCPUs (Intel Xeon).", "r²SCAN band edges of a bulk crystal in our DFT code, 2 runs (2 atoms): 5 s each on 16 vCPUs (AMD EPYC).", "HSE06 band edges of a bulk crystal in our DFT code (2 atoms): 7 s on 16 vCPUs (AMD EPYC)."]}